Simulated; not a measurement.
{"formula": "MgGa2Te4", "space_group": "I-42m", "property": "Raman spectrum", "method": {"name": "harmonic modes at Γ, from force constants by displacements in r²SCAN+rVV10, and Born charges and Raman tensors by perturbation theory in r²SCAN, with Placzek's formula for a powder's areas at 532 nm and 300 K, off resonance", "program": "The DFT code, with our own scripts for the modes, their symmetries and their areas", "known_error": "In our tests on 40 insulators, half of 110 measured Raman lines were met within 1.4%, and nine in ten within 7%; the line of largest area was the one that is measured strongest in 8 of 10 crystals (whose spectra we took from memory), and no efficiency was set against a measured one."}, "notes": ["Strongest means of largest area. Widths aren't calculated, and a narrow line may stand taller.", "Only a few kinds of bond are examined in naming a mode's motion, so it may also stretch others.", "Stability away from Γ wasn't calculated.", "The values leave out spin–orbit coupling.", "The remaining notes are on the crystal's structure and ground state.", "Without spin–orbit coupling, a narrow gap in r²SCAN+rVV10 of a compound of Sb, Te, Hg or Tl can be too wide as well as too narrow.", "With spin–orbit coupling a gap in r²SCAN+rVV10 is usually too narrow, so it needn't be nearer the real one than the gap without."], "caution": "Some of these results are doubtful; see the notes after them.", "structure": {"cell": {"a": 5.957, "c": 12.484}, "sites": [["Mg", "2a", 0, 0, 0], ["Ga", "4d", 0, 0.5, 0.25], ["Te", "8i", 0.2255, 0.2255, 0.3773]], "relaxed_in": "r²SCAN+rVV10", "starting_structure": "a calculated one from the Alexandria database"}, "values": {"lines_allowed_by_symmetry": 12, "strongest_line_cm-1": 106, "strongest_line_percent_of_area": 43, "strongest_line_efficiency_1e-9_per_cm_per_sr": 6900, "total_efficiency_1e-9_per_cm_per_sr": 16000, "lines": [{"frequency_cm-1": 58, "symmetry": "E", "area_percent_of_strongest": 44, "kinetic_energy_and_motion": "Te 78%, Ga 16%"}, {"frequency_cm-1": 69, "symmetry": "B1", "area_percent_of_strongest": "<1", "kinetic_energy_and_motion": "Te 59%, Ga 41%"}, {"frequency_cm-1": 81, "symmetry": "E", "area_percent_of_strongest": 10, "kinetic_energy_and_motion": "Te 77%, Ga 20%"}, {"frequency_cm-1": 97, "symmetry": "B2", "area_percent_of_strongest": 3, "kinetic_energy_and_motion": "Te 90%"}, {"frequency_cm-1": 106, "symmetry": "A1", "area_percent_of_strongest": 100, "kinetic_energy_and_motion": "Te 100%"}, {"frequency_cm-1": 140, "symmetry": "A1", "area_percent_of_strongest": 57, "kinetic_energy_and_motion": "Te 100%"}, {"frequency_cm-1": 180, "symmetry": "E", "area_percent_of_strongest": 10, "kinetic_energy_and_motion": "Ga 63%, Te 37%; stretches Ga–Te"}, {"frequency_cm-1": 190, "symmetry": "B1", "area_percent_of_strongest": "<1", "kinetic_energy_and_motion": "Ga 59%, Te 41%; stretches Ga–Te"}, {"frequency_cm-1": 191, "symmetry": "E", "area_percent_of_strongest": 9, "kinetic_energy_and_motion": "Ga 80%, Te 20%; stretches Ga–Te"}, {"frequency_cm-1": 222, "symmetry": "B2", "area_percent_of_strongest": "<1", "kinetic_energy_and_motion": "Ga 56%, Te 26%, Mg 18%; stretches Ga–Te"}, {"frequency_cm-1": 251, "symmetry": "B2", "area_percent_of_strongest": "<1", "kinetic_energy_and_motion": "Mg 68%, Ga 23%; stretches Mg–Te"}, {"frequency_cm-1": 264, "symmetry": "E", "area_percent_of_strongest": "<1", "kinetic_energy_and_motion": "Mg 88%; stretches Mg–Te"}], "optical_modes_by_where_symmetry_allows_them": {"Raman": "2A1 + 2B1", "Raman and infrared": "3B2 + 5E", "neither Raman nor infrared": "A2"}, "mean_electronic_permittivity": 8.03}, "ground_state": {"method": "r²SCAN+rVV10", "program": "dft", "energy_above_hull_meV_per_atom": 19, "magnetic_order": "none"}, "notes_on_the_results": {"notes": ["In the vibration at 106 cm⁻¹, with the largest move of an atom taken as 0.1 Å, the first-order changes of length include +0.03 Å for Ga–Te (2.65 Å long) and +0.06 Å for Mg–Te (2.77 Å long).", "With a least direct gap of only 0.96 eV in r²SCAN+rVV10, the Raman strengths are rough, and in our test a gap of 1.2 eV gave ZnO the wrong strongest line. They grow fast as a gap narrows, so any error in the gap shows in them, and a laser of 2.33 eV that is near the real gap, or above it, gives other strengths, by resonance.", "Polar modes are given at their transverse frequencies, with only the Raman area that is scattered within about 15 cm⁻¹ of those. Their longitudinal and oblique waves scatter at other frequencies, up to 273 cm⁻¹, and are left out of the lines, the total and the shares.", "The remaining notes are on the crystal's structure and ground state.", "The crystal lies 19 meV per atom above another structure of this formula, one built by analogy with a form of ZnGa₂Te₄, in space group I-4."]}, "run_times": {"this_property": ["r²SCAN+rVV10 finite-difference Γ-point phonons with their ground state (7 atoms, 147 k-points): 91 s on 16 vCPUs (Intel Xeon).", "r²SCAN DFPT permittivity and Born charges with their ground state (7 atoms, 147 k-points, 8×8×8 k-mesh for the density and further k-points of its own for the field's response): 1.8 min on 16 vCPUs (Intel Xeon).", "r²SCAN DFPT Raman tensors and χ⁽²⁾ with their ground state (7 atoms, 4×4×4 k-mesh, 9×9×9 k-mesh for the density and further k-points of its own for the field's response): 12 min on 16 vCPUs (Intel Xeon).", "Together these used 4.2 vCPU-hours."]}}